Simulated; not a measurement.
{"formula": "VFeP", "space_group": "Pnma", "property": "phonon-limited electrical resistivity", "method": {"name": "An attempt at harmonic phonons and their coupling to the electrons by linear response in r²SCAN, without spin–orbit coupling, and then at the Boltzmann equation, whose result our own script scales to the converged plasma energy", "program": "dft", "known_error": "In our tests it gave 0.35 to 1.6 times the measured resistivities of 37 compounds, and typically 0.85 times."}, "notes": ["By Drude's formula, the resistivity is scaled from the plasma energy on the Fermi surface's mesh to the converged one. The mean free path isn't scaled, and its change with the mesh isn't given. With an eighth of the points on the mesh for the Fermi surface, the resistivity comes out within 1%, and the wire's differs by under 1%. The full mesh's density of states is within 3% of the converged one. The phonons' own mesh wasn't refined. At q = (0, 0, 0.5), q = (0, 0.5, 0.5), q = (0.5, 0, 0) and q = (0.5, 0.5, 0) in the reciprocal axes of the cell that is given, where a distortion would double the primitive cell, the phonons are merely interpolated, so an instability there could be missed."], "caution": "Some of these results are doubtful; see the notes after them.", "values": {"resistivity_300K_microohm_cm": null}, "structure": {"cell": {"a": 5.856, "b": 3.486, "c": 6.623}, "sites": [["V", "4c", 0.0234, 0.25, 0.1761], ["Fe", "4c", 0.1428, 0.25, 0.5628], ["P", "4c", 0.2707, 0.25, 0.8782]], "relaxed_in": "r²SCAN", "starting_structure": "a calculated one from the Materials Project"}, "ground_state": {"method": "r²SCAN", "program": "dft", "energy_above_hull_meV_per_atom": 0, "magnetic_order": "antiferromagnetic"}, "notes_on_the_results": {"notes": ["No value is given. The ground state has moments, which a run in PBEsol didn't keep, and this calculation is of the crystal without them.", "The run's numbers follow all the same. They may be far off.", "The DFT code relaxed the crystal again in r²SCAN, where its volume is 0.6% smaller. Linear response gave its harmonic phonons and their coupling to the electrons, on a mesh that stands for a supercell 11 Å wide. The electrons' smearing of 0.4 eV, with which the phonons were calculated, can hide a weak charge-density wave. For the sums over the Fermi surface, the phonons and their coupling were interpolated onto a much denser mesh.", "By the Boltzmann equation, phonons give a perfect crystal 66.9 μΩ cm at 300 K, as the inverse of its mean conductivity. It is 64.2 along a, 58.3 along b and 82.5 along c.", "Carriers, in r²SCAN: a plasma energy of 1.58 eV, 0.31 states per eV per atom at the Fermi level, and a root mean square speed of 0.19 × 10⁶ m/s. The plasma energy is a root mean square over directions. It is 1.62 along a, 1.70 along b and 1.43 along c.", "Scattering: λ = 0.15, and λ_tr = 0.16 with each collision counted by how much it turns the current. Half of λ_tr comes from phonons under 27.9 meV. The lifetime, by Drude's formula, is 29.2 fs.", "In μΩ cm, the resistivity is 1207 λ_tr over the square of the plasma energy in eV, times 0.89 for how fully 300 K excites the phonons, and times 1.00 for the rest: the current favours the states that scatter least, and the bands change within kT of the Fermi level. With only the temperature and the phonons' excitation changed, as in Ziman's formula, it rises by 0.407% per K at 300 K, and falls to 5.87 μΩ cm at 77 K, where that formula errs high. Half of the resistivity at 77 K comes from phonons under 22.1 meV.", "The mean free path, weighted by the current, is 5.85 nm. A square wire 8 nm wide along b, the best of three directions at right angles, would have 93.9 μΩ cm, if its walls scatter every electron diffusely. Wires in other directions may differ: in our two tests on cubic metals, they gave up to 7% more in NiAl, and about twice as much in ReO₃.", "The remaining notes are on the crystal's structure and ground state.", "Learned potentials relaxed some other structures of this formula and put them higher, and DFT didn't calculate them, so one may still be lower.", "DFT often gives a metal weak moments that the real one lacks, so this one's may not be real."]}, "run_times": {"this_property": ["r²SCAN single point, 2 runs (12 atoms): 12 s (72 k-points) and 40 s (660 k-points) on 4 vCPUs (Intel Xeon).", "r²SCAN relaxation (12 atoms, 280 k-points, 6 steps): 20 s on 4 vCPUs (Intel Xeon Platinum 8488C).", "r²SCAN DFPT electron–phonon coupling with its ground state, Boltzmann resistivity and Eliashberg equations (12 atoms, 216 k-points, 8-point q-mesh, 4,096-point fine k- and q-mesh): 66 min on 60 vCPUs (Intel Xeon).", "Together these used 66 vCPU-hours."]}}